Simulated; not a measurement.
{"formula": "Sr2CuSn6", "space_group": "Amm2", "property": "Bader charges", "method": {"name": "r²SCAN, with Bader's analysis of the density", "program": "our DFT code", "known_error": "In our tests on over 100 crystals, our DFT code's and VASP's mean charges of an element differed by 0.01 e in the median, and by about 0.3 e at most, in perchlorates, where our DFT code's match a calculation with all the electrons."}, "notes": ["Sites are numbered by element in the order of the structure's list, and are given only where an element's atoms differ by 0.05 e or more.", "A Bader charge is not an oxidation state: in a salt it's usually smaller, and in an alloy it also counts how the atoms share the space.", "Our own script averages the atoms' charges, and gives any maximum of the density on a bond between two like atoms of a non-metal or metalloid to those atoms.", "Electrons between the atoms, as in an electride, count as an atom's unless the density has a maximum there.", "The values leave out spin–orbit coupling.", "The remaining notes are on the crystal's structure and ground state.", "r²SCAN puts grey tin, the reference for Sn, about 0.1 eV per atom too far below white tin, the metal (against the real difference in Mehl et al., arXiv:2010.07168). So a metal's formation energy can be about 0.1 eV too high for each Sn atom, as our fit to measured intermetallics also finds, with a wide scatter. That changes its energy above the hull only where elemental Sn is a competing phase."], "structure": {"cell": {"a": 4.578, "b": 4.499, "c": 24.8}, "sites": [["Sr", "2a", 0, 0, 0], ["Sr", "2a", 0, 0, 0.3357], ["Cu", "2b", 0.5, 0, 0.5561], ["Sn", "2a", 0, 0, 0.6115], ["Sn", "2a", 0, 0, 0.7274], ["Sn", "2b", 0.5, 0, 0.1117], ["Sn", "2b", 0.5, 0, 0.2278], ["Sn", "2b", 0.5, 0, 0.4524], ["Sn", "2b", 0.5, 0, 0.882]], "relaxed_in": "r²SCAN", "starting_structure": "a calculated one from the Alexandria database"}, "values": {"mean_charges_e": {"Sr": 1.36, "Cu": -0.43, "Sn": -0.38}, "charges_of_unlike_sites_e": {"Sn1": -0.12, "Sn2": -0.21, "Sn3": -0.11, "Sn4": -0.22, "Sn5": -0.81, "Sn6": -0.83}, "mean_basin_volumes_Å3": {"Sr": 20.3, "Cu": 18.3, "Sn": 32.7}}, "ground_state": {"method": "r²SCAN", "program": "our DFT code", "energy_above_hull_meV_per_atom": 38, "magnetic_order": "none"}, "run_times": {"this_property": ["Our DFT code, r²SCAN single point with Bader charges (9 atoms, 432 k-points): 55 s on 4 vCPUs (AMD EPYC)."]}}